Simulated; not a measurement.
{"formula": "RbLiHgF4", "space_group": "P2_1/m", "property": "relaxed structure and formation energy", "method": {"name": "r²SCAN", "program": "dft", "known_error": "On oxides and halides in our tests, it missed measured formation enthalpies by 0.07 eV per atom and volumes by 1% on average. Its competing phases and elements may have used any of our builds. Put on one zero, their energies agreed within 0.13 meV per atom in nine of ten, but about one magnetic run in fifty ended in another state."}, "notes": ["A learned potential took the relaxation's first steps, and DFT finished it. No distortion of lower symmetry was looked for, except any that an order of spins or orbitals brings, so the crystal may be unstable against one.", "The values with spin–orbit coupling rest on a further run, with no atom moved. All the others leave it out.", "The hull is built from a list of measured and predicted phases of these elements, in the same method. Most of those were relaxed by a learned potential and then loosely by DFT, which in a few left the potential's cell as it was.", "A label such as F1 counts that element's sites, in the structure's order.", "The formation energy is relative to bcc Rb, bcc Li, solid Hg and F₂ molecules.", "Our list of phases has no other structure of this formula, so none was compared.", "The gap of a halide in r²SCAN is typically 25 to 35% too narrow, by our tests.", "With spin–orbit coupling a gap in r²SCAN is usually too narrow, so it needn't be nearer the real one than the gap without."], "values": {"formation_energy_eV_per_atom": -2.414, "energy_above_hull_meV_per_atom": 45, "cohesive_energy_eV_per_atom": 3.31, "band_gap_eV": 3.18, "gap_is_direct": true, "least_direct_gap_eV": 3.18, "density_g_per_cm3": 5.66, "volume_Å3_per_atom": 15.47, "magnetic_order": "none", "formation_energy_with_spin_orbit_eV_per_atom": -2.406, "band_gap_with_spin_orbit_eV": 3.03, "least_direct_gap_with_spin_orbit_eV": 3.03, "dimensions_of_bonding": 3, "is_polar": false, "nearest_neighbours_Å": {"Li–F": 1.81, "Hg–F": 2.23, "Rb–F": 2.65}, "neighbours": {"Rb": "9 F (8 at 2.65 to 3.02 and 1 at 3.49 Å) and 1 Li at 3.14 Å [2 more F at 3.92 Å]", "Li": "4 F (1 at 1.81, 1 at 1.82 and 2 at 1.85 Å) [LiF₄ tetrahedron, angles 95 to 122°]", "Hg": "6 F (1 at 2.23, 1 at 2.35 and 4 at 2.36 Å) [HgF₆ trigonal prism]", "F1": "1 Li at 1.81 Å, 1 Hg at 2.23 Å and 1 Rb at 2.65 Å", "F2": "1 Li at 1.82 Å, 1 Hg at 2.35 Å and 4 Rb (2 at 2.94, 1 at 3.02 and 1 at 3.49 Å)", "F3": "1 Li at 1.85 Å, 2 Hg at 2.36 Å and 2 Rb at 2.94 and 3.01 Å"}, "shortest_distances_of_other_pairs_Å": {"Li–Hg": 2.88, "Hg–Hg": 3.57, "Rb–Rb": 3.59, "Rb–Hg": 3.93}, "lowest_mixture_of_other_formulas": [{"formula": "RbHgF3", "space_group": "Pnma", "share_of_atoms": 0.714, "formation_energy_eV_per_atom": -2.174, "structure_is_by_analogy": true}, {"formula": "LiF", "space_group": "Fm-3m", "share_of_atoms": 0.286, "formation_energy_eV_per_atom": -3.171, "structure_is_from": "the Materials Project"}], "energy_above_that_mixture_meV_per_atom": 45}, "structure": {"cell": {"a": 5.413, "b": 5.637, "c": 7.239, "beta": 101.37}, "sites": [["Rb", "2e", 0.1951, 0.25, 0.0838], ["Li", "2e", 0.3615, 0.25, 0.6919], ["Hg", "2e", 0.8137, 0.25, 0.5389], ["F", "2e", 0.3946, 0.25, 0.4482], ["F", "2e", 0.6805, 0.25, 0.8292], ["F", "4f", 0.136, 0.0071, 0.7074]], "relaxed_in": "r²SCAN", "before_relaxation": {"source": "a calculated one from the Alexandria database", "space_group": "P2_1/m", "cell": {"a": 5.592, "b": 5.85, "c": 7.342, "beta": 102.2}, "sites": [["Rb", "2e", 0.1864, 0.25, 0.0864], ["Li", "2e", 0.3669, 0.25, 0.6879], ["Hg", "2e", 0.8177, 0.25, 0.5397], ["F", "2e", 0.4079, 0.25, 0.4439], ["F", "2e", 0.6867, 0.25, 0.8294], ["F", "4f", 0.1394, 0.0115, 0.7047]]}}, "notes_on_the_results": {"notes": ["Through its 4 F, Li shares edges with 2 Hg, and corners with 2 Hg. Through its 6 F, Hg shares edges with 2 Li and 2 Hg, and corners with 2 Li. That count leaves out Rb.", "The RbHgF₃ in the mixture lies 11 meV per atom below a measured form, which is in space group Pm-3m (COD 1527534).", "No moments survive from a start with parallel spins.", "The band gap is direct, at Γ. The valence bands are as high at a point near k = (0.25, 0.33, −0.05), to within 0.01 eV. Here k is in the reciprocal axes of the conventional cell."]}, "run_times": {"relaxation_and_ground_state": ["The learned potential PET-MAD, first guess at the structure, which DFT may not use (14 atoms): 15 s on 4 vCPUs (AMD EPYC).", "r²SCAN single point, 2 runs (14 atoms): 12 s (30 k-points) and 14 s (40 k-points, spin-polarised) on 4 vCPUs (Intel Xeon).", "r²SCAN single point (14 atoms, 200 k-points): 10 s on 16 vCPUs (Intel Xeon).", "r²SCAN relaxation (14 atoms, 40 k-points, 5 steps): 26 s on 4 vCPUs (Intel Xeon).", "r²SCAN single point with band energies (14 atoms, 40 k-points, bands at 99 k-points): 11 s on 16 vCPUs (Intel Xeon).", "r²SCAN single point with band energies (14 atoms, 40 k-points, bands at 32 k-points): 22 s on 4 vCPUs (Intel Xeon).", "r²SCAN+SOC single point with band energies, 2 runs (14 atoms, 30 k-points): 7 s (bands at 15 k-points) and 10 s (with a search for the band edges over many further k-points) on 16 vCPUs (Intel Xeon).", "Together these used 16 vCPU-minutes."]}}